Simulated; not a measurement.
{"material": "amorphous SiO₂/largely crystalline HfO₂ with an oxide layer of 75% Ac and 25% Y", "family": "dipole layers between amorphous silica and largely crystalline hafnia", "design": {"dopant": "Y", "codopant": "Ac", "share": 75}, "added_cations_1e14_per_cm2": {"Ac": 5.44, "Y": 1.81}, "method": "Learned potentials made this structure. NEP89 quenched the two films, and PET-MAD relaxed them, and then, with every mass set to 25 u, melted the middle of the stack at 5000 K, held it at 3200 K for 4.5 ps, cooled it to 1400 K in 9 ps and then to 100 K, and relaxed it. r²SCAN at 500 eV (PAW, Γ point, dipole correction) then relaxed it for up to 12 steps, towards 0.12 eV/Å. Atoms tagged 0 stayed where the potentials put them, and those tagged 2 moved as one body. The undoped stacks' and crystalline oxides' values were calculated beforehand in the DFT code, with the same PAW files. A threshold shift is the vacuum step of a blank, which is the same stack with a layer of HfO₂, less this stack's.", "check_against_measurements": "This method missed its check: for six elements, differences between mean shifts were 0.32 V off, where 0.25 was allowed and predicting no change gives 0.44. That supports a large change's direction, and not its size. The other quantities are unchecked. No measured shift was compared for Ac. Measured with Y alone, in other stacks: −0.14 V for 0.1 nm of its oxide, and −0.22 V for 0.7 nm (Zheng et al., IEEE Transactions on Electron Devices, 2022).", "limits": "There is no silicon channel, gate metal or fixed charge, and the layer was put at the interface by hand. The potentials have no explicit long-range electrostatics. PET-MAD's energies favour large dipoles more than r²SCAN's do, so it probably exaggerates differences between layers. The slab's free faces can set its gap. The melt's height is fixed by an assumed volume for each oxide, which the added thickness mostly repeats.", "note": "This is one small glass. Its step scatters from glass to glass by 0.6 to 1.2 V, depending on the layer, so only the mean of many is a prediction. A state's shares are as the DFT code divides it among the atoms, and another division would give other shares.", "zero_of_the_shifts": "The blank only adds HfO₂ to HfO₂, which should shift nothing, yet its vacuum step lies 0.26 ± 0.05 V from that of the stack with no layer, for an unknown cause. So the zero of these shifts is unsure by about that much, and those from the blank were mostly more negative than the measured ones.", "threshold_shift_of_all_cells_V": {"mean": -0.555, "standard_error": 0.07, "cells": 128, "mean_from_the_stack_with_no_layer": -0.291}, "r2SCAN": {"vacuum_step_hafnia_less_silica_eV": -2.411, "slab_gap_eV": 2.889, "highest_filled_state_shares": {"O": 0.92, "Si": 0.0, "Hf": 0.0, "Ac": 0.07, "Y": 0.0}, "lowest_empty_state_shares": {"O": 0.39, "Si": 0.0, "Hf": 0.6, "Ac": 0.0, "Y": 0.0}, "threshold_shift_V": 1.445, "largest_force_left_eV_per_angstrom": 0.094, "dopants": {"Ac": {"effective_coordination_number": 4.63, "oxygen_bond_angstrom": 2.445, "share_of_its_oxygens_on_Si": 0.35, "share_of_its_oxygens_on_Hf": 0.48}, "Y": {"effective_coordination_number": 5.15, "oxygen_bond_angstrom": 2.275, "share_of_its_oxygens_on_Si": 0.45, "share_of_its_oxygens_on_Hf": 0.45}}, "Si_O_Si_bridges": 42, "oxygens_on_one_Si": 12, "O_O_bonds": 0}, "HSE06_on_that_structure": {"vacuum_step_hafnia_less_silica_eV": -2.582, "slab_gap_eV": 3.836}, "structure_from_the_learned_potentials": {"cell_angstrom": [10.5, 10.5, 30.0], "elements": "O Si Si Si O O O Si O O O O O O O Si O O Si Si O O Si O O Si O O Si O Si O Si O Si O O O Si O O O O O Si Si O O O Si O O O O Si O O Si O O O O O Si O Si O Si Si Si O O O O Hf O O O Hf Hf O Hf O Hf Hf O O Hf O O O O Hf O O O O Hf Hf O O O Hf O O Hf O O O O Hf O Hf Hf O O Hf Hf Hf O O O O O O O O O Hf O O Hf Hf Hf Hf O O O O Hf O O O O O Ac Y Ac O Ac O Ac Ac O O O O O O O Y O Ac O", "tags": "00010101100101010011101101110001011110000001000010010101011110101100010112121211111222221212111212222222112122211212121121221211112122121122211111111111111111111111", "positions_angstrom": [[7.743, 0.365, 5.693], [9.655, 6.299, 8.312], [7.18, 1.645, 6.568], [8.402, 6.061, 11.048], [1.966, 5.513, 5.895], [2.792, 3.826, 9.896], [10.245, 7.582, 7.527], [1.78, 9.148, 10.369], [1.821, 1.767, 11.189], [6.762, 8.245, 5.499], [7.498, 1.3, 8.146], [9.762, 2.046, 10.671], [8.402, 5.485, 7.661], [7.224, 10.09, 10.228], [0.429, 5.288, 8.233], [8.926, 9.494, 17.111], [3.124, 0.401, 6.92], [3.268, 7.054, 7.657], [1.312, 6.774, 14.613], [2.964, 2.991, 11.278], [6.92, 6.731, 11.093], [9.973, 4.476, 5.942], [5.358, 6.283, 11.284], [4.445, 7.44, 12.056], [5.882, 6.712, 7.486], [1.146, 3.785, 13.538], [7.952, 8.462, 13.85], [0.474, 10.109, 10.646], [1.796, 0.036, 7.789], [5.55, 1.588, 6.369], [4.544, 6.226, 8.244], [1.839, 7.557, 10.806], [3.195, 3.532, 8.336], [9.229, 6.677, 9.807], [9.121, 3.156, 11.772], [8.112, 2.343, 12.715], [8.4, 4.432, 11.024], [1.057, 1.199, 8.684], [6.973, 10.341, 8.695], [4.412, 6.795, 5.359], [4.245, 4.676, 7.862], [9.366, 8.758, 5.507], [4.045, 2.17, 8.445], [5.307, 4.959, 12.132], [7.913, 9.271, 6.088], [8.308, 4.665, 6.264], [7.144, 5.593, 5.46], [2.264, 9.379, 8.835], [4.293, 2.238, 11.713], [2.872, 6.86, 6.08], [5.365, 10.351, 8.337], [4.677, 6.339, 9.823], [7.734, 9.245, 7.736], [2.828, 9.476, 11.669], [6.051, 6.814, 5.874], [10.331, 3.833, 12.604], [7.751, 3.126, 6.238], [8.786, 7.088, 13.864], [10.271, 7.363, 14.56], [2.226, 7.461, 13.477], [1.159, 5.163, 14.466], [1.903, 3.441, 7.324], [9.157, 6.601, 12.371], [0.908, 4.65, 6.801], [2.443, 3.885, 12.563], [2.897, 7.839, 12.06], [0.64, 10.018, 6.818], [0.274, 8.526, 6.327], [4.538, 0.976, 7.487], [0.606, 1.232, 10.259], [1.712, 7.989, 5.689], [1.133, 9.364, 19.088], [0.866, 7.578, 20.969], [2.225, 5.824, 22.82], [9.808, 2.357, 20.5], [10.198, 2.328, 22.613], [5.912, 1.867, 18.801], [2.226, 9.324, 22.822], [4.9, 2.146, 20.508], [4.947, 5.957, 20.516], [6.134, 0.497, 20.946], [7.492, 7.628, 19.182], [0.736, 2.325, 18.993], [3.692, 9.323, 24.22], [6.356, 0.58, 23.118], [7.472, 2.331, 22.82], [4.944, 5.829, 22.636], [6.356, 7.578, 23.118], [3.525, 8.748, 18.567], [4.987, 0.577, 24.592], [8.677, 2.087, 18.756], [7.802, 4.08, 24.637], [10.096, 9.369, 20.541], [8.797, 0.526, 20.722], [0.868, 4.138, 20.889], [7.469, 9.329, 22.823], [8.246, 8.016, 16.889], [3.692, 2.322, 24.22], [8.949, 2.328, 24.201], [10.241, 7.578, 24.567], [7.8, 0.581, 24.636], [10.197, 5.827, 22.613], [3.691, 5.823, 24.218], [4.944, 9.328, 22.637], [0.789, 5.96, 18.854], [2.087, 0.757, 19.327], [2.544, 7.572, 24.636], [8.925, 9.386, 18.802], [2.544, 4.073, 24.636], [4.987, 7.574, 24.593], [1.112, 0.573, 23.101], [6.188, 7.632, 20.955], [2.245, 7.462, 19.485], [1.112, 4.073, 23.098], [3.637, 0.418, 20.52], [2.543, 0.573, 24.641], [9.894, 5.817, 20.461], [8.949, 5.827, 24.2], [1.88, 4.172, 19.061], [3.292, 5.59, 19.418], [10.242, 4.075, 24.569], [8.174, 5.945, 14.832], [10.239, 0.578, 24.568], [4.987, 4.077, 24.594], [8.854, 7.632, 20.691], [4.945, 2.33, 22.637], [9.141, 4.074, 16.714], [2.497, 0.93, 17.346], [4.828, 9.246, 20.402], [8.801, 4.118, 20.534], [2.226, 2.322, 22.822], [3.769, 2.711, 16.847], [1.111, 7.574, 23.098], [8.948, 9.327, 24.2], [7.433, 0.536, 19.133], [7.471, 5.828, 22.821], [8.73, 6.083, 18.669], [6.064, 6.226, 18.873], [7.802, 7.578, 24.635], [6.356, 4.079, 23.119], [10.197, 9.328, 22.613], [2.084, 3.761, 17.104], [0.823, 0.624, 20.966], [3.322, 2.7, 19.346], [10.372, 9.887, 16.528], [7.708, 10.465, 12.397], [2.177, 9.265, 16.71], [7.222, 4.04, 18.31], [5.312, 3.894, 16.905], [3.647, 0.726, 13.439], [6.253, 9.283, 18.914], [5.89, 4.435, 14.321], [5.832, 8.534, 15.354], [5.7, 4.048, 20.802], [1.087, 2.486, 14.485], [5.784, 10.301, 13.573], [3.642, 7.623, 20.893], [4.093, 2.513, 14.981], [3.634, 9.566, 15.282], [7.854, 0.199, 16.96], [9.663, 6.126, 16.613], [5.255, 6.449, 14.918], [10.389, 2.128, 16.509], [1.629, 7.148, 16.156]]}, "structure_after_r2SCAN": {"cell_angstrom": [10.5, 10.5, 30.0], "elements": "O Si Si Si O O O Si O O O O O O O Si O O Si Si O O Si O O Si O O Si O Si O Si O Si O O O Si O O O O O Si Si O O O Si O O O O Si O O Si O O O O O Si O Si O Si Si Si O O O O Hf O O O Hf Hf O Hf O Hf Hf O O Hf O O O O Hf O O O O Hf Hf O O O Hf O O Hf O O O O Hf O Hf Hf O O Hf Hf Hf O O O O O O O O O Hf O O Hf Hf Hf Hf O O O O Hf O O O O O Ac Y Ac O Ac O Ac Ac O O O O O O O Y O Ac O", "tags": "00010101100101010011101101110001011110000001000010010101011110101100010112121211111222221212111212222222112122211212121121221211112122121122211111111111111111111111", "positions_angstrom": [[7.743, 0.365, 5.693], [9.655, 6.299, 8.312], [7.18, 1.645, 6.568], [8.485, 6.06, 11.029], [1.966, 5.513, 5.895], [2.772, 3.858, 9.869], [10.245, 7.582, 7.527], [1.834, 9.157, 10.38], [1.865, 1.8, 11.184], [6.762, 8.245, 5.499], [7.498, 1.3, 8.146], [9.796, 2.013, 10.71], [8.402, 5.485, 7.661], [7.249, 10.084, 10.218], [0.429, 5.288, 8.233], [9.357, 9.521, 17.12], [3.124, 0.401, 6.92], [3.268, 7.054, 7.657], [1.543, 6.785, 14.553], [3.026, 3.021, 11.233], [7.008, 6.711, 11.064], [9.973, 4.476, 5.942], [5.444, 6.289, 11.252], [4.602, 7.516, 11.979], [5.882, 6.712, 7.486], [1.278, 3.819, 13.479], [8.226, 8.496, 13.827], [0.532, 10.115, 10.689], [1.796, 0.036, 7.789], [5.55, 1.588, 6.369], [4.544, 6.226, 8.244], [1.923, 7.568, 10.81], [3.195, 3.532, 8.336], [9.288, 6.728, 9.802], [9.209, 3.201, 11.761], [8.178, 2.474, 12.741], [8.527, 4.436, 10.929], [1.057, 1.199, 8.684], [6.973, 10.341, 8.695], [4.412, 6.795, 5.359], [4.245, 4.676, 7.862], [9.366, 8.758, 5.507], [4.045, 2.17, 8.445], [5.359, 4.965, 12.088], [7.913, 9.271, 6.088], [8.308, 4.665, 6.264], [7.144, 5.593, 5.46], [2.264, 9.379, 8.835], [4.363, 2.265, 11.589], [2.872, 6.86, 6.08], [5.365, 10.351, 8.337], [4.718, 6.342, 9.811], [7.734, 9.245, 7.736], [2.924, 9.501, 11.633], [6.051, 6.814, 5.874], [10.449, 3.858, 12.563], [7.751, 3.126, 6.238], [9.029, 7.111, 13.85], [10.541, 7.437, 14.442], [2.476, 7.441, 13.439], [1.302, 5.178, 14.44], [1.903, 3.441, 7.324], [9.254, 6.526, 12.365], [0.908, 4.65, 6.801], [2.553, 3.955, 12.499], [3.05, 7.863, 12.001], [0.64, 10.018, 6.818], [0.274, 8.526, 6.327], [4.538, 0.976, 7.487], [0.661, 1.238, 10.272], [1.712, 7.989, 5.689], [1.628, 9.38, 19.132], [1.362, 7.591, 21.012], [2.713, 5.839, 22.839], [10.296, 2.384, 20.519], [10.686, 2.344, 22.633], [6.389, 1.882, 18.823], [2.714, 9.34, 22.842], [5.396, 2.154, 20.519], [5.463, 5.96, 20.528], [6.638, 0.521, 20.983], [8.002, 7.644, 19.162], [1.216, 2.34, 19.027], [4.179, 9.338, 24.24], [6.844, 0.595, 23.138], [7.959, 2.346, 22.84], [5.431, 5.844, 22.656], [6.844, 7.593, 23.138], [4.023, 8.72, 18.622], [5.474, 0.592, 24.612], [9.151, 2.123, 18.822], [8.289, 4.095, 24.656], [10.586, 9.387, 20.546], [9.298, 0.528, 20.759], [1.36, 4.145, 20.924], [7.956, 9.345, 22.843], [8.658, 8.052, 16.94], [4.179, 2.338, 24.24], [9.436, 2.344, 24.22], [10.728, 7.594, 24.587], [8.288, 0.596, 24.655], [10.684, 5.843, 22.633], [4.178, 5.838, 24.238], [5.431, 9.344, 22.656], [1.309, 5.971, 18.907], [2.582, 0.787, 19.368], [3.031, 7.588, 24.656], [9.423, 9.418, 18.814], [3.031, 4.089, 24.656], [5.474, 7.59, 24.613], [1.599, 0.589, 23.121], [6.692, 7.642, 20.984], [2.758, 7.449, 19.546], [1.599, 4.088, 23.118], [4.151, 0.412, 20.528], [3.031, 0.588, 24.661], [10.387, 5.84, 20.457], [9.436, 5.842, 24.22], [2.37, 4.18, 19.061], [3.793, 5.569, 19.492], [10.729, 4.09, 24.588], [8.488, 5.997, 14.895], [10.726, 0.593, 24.588], [5.474, 4.092, 24.614], [9.351, 7.662, 20.697], [5.432, 2.345, 22.657], [9.644, 4.083, 16.759], [2.985, 0.904, 17.4], [5.318, 9.239, 20.396], [9.3, 4.152, 20.567], [2.714, 2.337, 22.842], [4.234, 2.656, 16.82], [1.598, 7.59, 23.118], [9.435, 9.343, 24.22], [7.925, 0.559, 19.159], [7.958, 5.844, 22.841], [9.241, 6.104, 18.679], [6.565, 6.238, 18.902], [8.289, 7.593, 24.655], [6.844, 4.094, 23.139], [10.684, 9.343, 22.633], [2.58, 3.74, 17.134], [1.323, 0.644, 21.009], [3.772, 2.704, 19.459], [10.804, 9.886, 16.521], [7.988, 10.517, 12.315], [2.53, 9.224, 16.731], [7.706, 4.061, 18.283], [5.77, 3.826, 16.874], [3.909, 0.736, 13.361], [6.749, 9.304, 18.95], [6.159, 4.432, 14.232], [6.139, 8.562, 15.278], [6.202, 4.058, 20.844], [1.29, 2.505, 14.404], [6.064, 10.347, 13.563], [4.149, 7.621, 20.949], [4.408, 2.525, 14.953], [3.848, 9.562, 15.24], [8.325, 0.262, 17.018], [10.055, 6.142, 16.531], [5.511, 6.476, 14.867], [10.871, 2.116, 16.554], [1.834, 7.134, 16.112]]}, "run_times": ["melt and quench of 2 cells with the learned potential PET-MAD, 64 runs (164 atoms): 2,298 to 8,428 s each on 4 vCPUs (AMD EPYC, Intel Xeon).", "r²SCAN relaxation, 128 runs (164 atoms): 363 to 3,059 s each on 16 vCPUs (AMD EPYC, Intel Xeon).", "HSE06 single point, 4 runs (164 atoms): 1,008 to 1,417 s each on 16 vCPUs (AMD EPYC, Intel Xeon)."]}